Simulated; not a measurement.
{"formula": "RhIrPd2", "space_group": "R3m", "property": "plasma frequency and Fermi velocity", "method": {"name": "r²SCAN", "program": "The DFT code and BoltzTraP2 26.3.1", "known_error": "In our tests on 28 metals, its plasma frequencies missed the measured ones by 13% in the median and were mostly too high, most of all in the magnets Fe and FeSn, at 1.7 and 2.6 times the measured."}, "notes": ["BoltzTraP2 interpolated the bands from 2475 irreducible k-points. The sums over the Fermi surface are at 300 K, without spin–orbit coupling. The plasma frequency is Drude's, unscreened. All electrons are taken to have one mean free path λ, which isn't calculated. Correlations that make electrons heavier are left out."], "structure": {"cell": {"a": 2.731, "c": 26.796}, "sites": [["Rh", "3a", 0, 0, 0], ["Ir", "3a", 0, 0, 0.254], ["Pd", "3a", 0, 0, 0.4177], ["Pd", "3a", 0, 0, 0.8364]], "relaxed_in": "r²SCAN", "starting_structure": "a calculated one from the Alexandria database"}, "values": {"plasma_frequency_eV": 6.2, "rms_fermi_velocity_1e5_m_per_s": 4.41, "resistivity_times_mean_free_path_1e-16_ohm_m2": 6.41, "lowest_plasma_frequency_eV": 5.53, "highest_plasma_frequency_eV": 6.51, "resistivity_times_mean_free_path_along_best_axis_1e-16_ohm_m2": 5.71, "resistivity_times_mean_free_path_along_worst_axis_1e-16_ohm_m2": 8.46}, "ground_state": {"method": "r²SCAN", "program": "dft", "energy_above_hull_meV_per_atom": 76, "magnetic_order": "none"}, "notes_on_the_results": {"notes": ["The plasma frequency is 6.51 eV in the ab plane and 5.53 along c, with a root mean square of 6.20. On their own k-mesh, these sums have 1.09 states per eV and atom at the Fermi level.", "The resistivity times λ is 5.71 × 10⁻¹⁶ Ω m² in the ab plane and 8.46 along c, with a harmonic mean of 6.41."]}, "run_times": {"this_property": ["r²SCAN single point with band energies, 5 runs (4 atoms, 784 k-points): from 27 s (bands at 160 k-points) to 48 s (bands at 338 k-points) on 4 vCPUs (Intel Xeon), summing to 3.1 min.", "r²SCAN single point with band energies, 3 runs (4 atoms, 784 k-points): from 14 s (bands at 1,237 k-points) to 21 s (bands at 1,064 k-points) on 16 vCPUs (Intel Xeon), summing to 53 s.", "BoltzTraP2, band interpolation and Boltzmann transport, 4 runs (4 atoms, 11 bands): from 10 s (160 irreducible k-points) to 53 s (2,475 irreducible k-points) on 4 vCPUs (AMD EPYC), summing to 96 s.", "Together these used 33 vCPU-minutes."]}}